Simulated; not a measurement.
{"formula": "LaGaO3", "space_group": "Pnma", "property": "relaxed structure and ground state", "method": {"name": "r²SCAN0", "program": "dft", "in_general": "The crystal is relaxed with density functional theory in a plane-wave PAW code, using r²SCAN0, a hybrid of r²SCAN with a quarter of exact exchange, with spin. DFT starts from a learned potential's guess (PET-MAD or PET-OMat) where that lies near the starting structure, and from the starting structure too where the guess goes far. A few collinear magnetic orders are tried wherever a moment survives, and the relaxation keeps the starting symmetry unless such an order lowers it. All this is at 0 K, for perfectly ordered crystals, without zero-point energy, spin–orbit coupling, a Hubbard U or long-range dispersion forces. Here r²SCAN relaxes each crystal first and searches its magnetic orders. r²SCAN0 then relaxes it again on a coarser k-mesh, and its energy is corrected to the usual mesh by the change that r²SCAN shows between the two. In HSE06, where we tested it, that leaves an error of about 2 meV per atom in an insulator, and up to 20 in a metal. Where both functionals give a crystal no moments and a gap of over 0.15 eV, and r²SCAN shows that the coarser mesh displaces its structure, that is corrected in the same way."}, "values": {"volume_Å3_per_atom": 11.59, "density_g_per_cm3": 7.35, "formation_energy_eV_per_atom": -3.045, "band_gap_eV": 6.84, "least_direct_gap_eV": 6.91, "magnetic_order": "none"}, "structure": {"cell": {"a": 5.464, "b": 7.73, "c": 5.49}, "sites": [["La", "4c", 0.0183, 0.25, 0.4951], ["Ga", "4a", 0, 0, 0], ["O", "4c", -0.0076, 0.25, 0.9327], ["O", "8d", 0.2285, 0.5359, 0.729]], "relaxed_in": "r²SCAN0", "starting_structure": "a measured one from the Crystallography Open Database", "before_relaxation": {"space_group": "Pnma", "cell": {"a": 5.49, "b": 7.771, "c": 5.523}, "sites": [["La", "4c", 0.0175, 0.25, 0.4964], ["Ga", "4a", 0, 0, 0], ["O", "4c", 0.005, 0.25, 0.9335], ["O", "8d", 0.219, 0.5371, 0.72]]}}, "measured": ["Measured at an unlisted temperature: a = 5.490 Å, b = 7.771 Å and c = 5.523 Å (Vasylechko et al., Materials Research Bulletin 35, 333, 2000; COD 1526869). The relaxed volume is 1.6% smaller. In the measured cell, the relaxed fractional coordinates put every atom within 0.08 Å of its measured place."], "notes_on_the_results": {"notes": ["Relaxed LaGaO₃: space group Pnma, 20 atoms in the primitive cell, 11.59 Å³ per atom, 7.35 g/cm³", "Neighbours: La has 9 O at 2.41 to 2.90 Å [3 more O at 3.09 to 3.11 Å]. Ga has 6 O (4 at 1.96 and 2 at 1.97 Å) [GaO₆ octahedron]. O1 has 2 Ga at 1.97 Å (158° apart) and 3 La (1 at 2.41, 1 at 2.62 and 1 at 2.90 Å). O2 has 2 Ga at 1.96 Å (161° apart) and 3 La (1 at 2.46, 1 at 2.61 and 1 at 2.80 Å). The shortest La–Ga distance is 3.27 Å, La–La 3.83 Å and Ga–Ga 3.87 Å.", "Formation energy: −3.045 eV per atom, from double hcp La (space group P6_3/mmc), α-Ga (space group Cmce) and O₂ molecules.", "Magnetism: no moments.", "r²SCAN had relaxed the crystal to 11.82 Å³ per atom.", "Band gap (r²SCAN0): 6.84 eV, indirect, from the zone-boundary point k = (0.5, 0, 0.5) to Γ. The least direct gap is 6.91 eV, at Γ. On this structure r²SCAN's gap is 4.58 eV, and its least direct gap is 4.68 eV. Here k is in the reciprocal axes of the conventional cell."]}, "run_times": {"this_calculation": ["r²SCAN single point, 4 runs (20 atoms): from 4 s (18 k-points) to 24 s (36 k-points, spin-polarised) on 4 vCPUs (AMD EPYC), summing to 57 s.", "r²SCAN relaxation (20 atoms, 36 k-points, 7 steps): 47 s on 4 vCPUs (AMD EPYC).", "r²SCAN0 relaxation (20 atoms, 18 k-points, 6 steps): 2.0 min on 16 vCPUs (AMD EPYC).", "r²SCAN single point with band energies (20 atoms, 36 k-points, bands at 71 k-points): 9 s on 16 vCPUs (Intel Xeon).", "r²SCAN single point with band energies (20 atoms, 36 k-points, bands at 24 k-points): 9 s on 4 vCPUs (AMD EPYC).", "r²SCAN0 single point with band energies (20 atoms, 24 k-points, bands at 4 k-points): 53 s on 16 vCPUs (AMD EPYC).", "Together these used 57 vCPU-minutes."]}}